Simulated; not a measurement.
{"step": "Ta(CH3)NCl2* → Ta(CH3)Cl2* + N*", "face": "ε-TaN(10-11)", "about": "Part of a network of reactions for the thermal atomic layer deposition of TaN on itself. The slab was cut from the crystal at rev-vdW-DF2's lattice (a = 5.210, c = 2.913 Å), and is 9.2 Å thick, with its lowest 58% of atoms held and N outermost. In rev-vdW-DF2 it had the lowest surface energy of 12 endings with the film's own formula, of 4 low-index faces that aren't polar, each in its smallest cell. In rev-vdW-DF2's tests of this slab with Cl, CO and an adatom, a finer k-mesh than the energies' moved an energy of adsorption by up to 0.02 eV (0.7%), a wider cell (where the site was the same) by 0.006 eV (0.3%), and more held layers by 0.03 eV (1.1%), where the percentages are of those energies' mean size. Vibrations are taken on a rigid slab, so by the reduced mass the stretch of a bond to one of its N, other than H's, can be a quarter or more too low. The film is taken to be this form of the crystal, though it may grow in another, or be amorphous.", "method": "Plane-wave PAW DFT in our DFT code. rev-vdW-DF2 made the structures and vibrations, from starts that learned potentials proposed, and r²SCAN+rVV10, optB88-vdW and RPBE are single points on those structures. optB88-vdW is close kin to rev-vdW-DF2, so their agreement shows little, and RPBE has no dispersion, so it binds large fragments too weakly. A star marks what is adsorbed. Each fragment is alone in its cell on a clean face, where a film that grows is crowded and rough. Energies are electronic, with no zero-point energy unless they say so. The slab is Ta48N48, with its lowest 56 atoms held, in a cell of 1.12 nm² by 25 Å, with a dipole correction. Its k-mesh is 2×2 shifted for structures and 3×3 shifted for energies, which are extrapolated from a Gaussian smearing of 0.2 eV. Each energy had a search for lower electronic states. rev-vdW-DF2's also tested for a magnet, and the other methods have spin only where it found one. Wavenumbers are with the slab held still, so by the reduced mass the stretch of a bond to one of its atoms is too low, by up to about half where that atom is much the lighter. Reactants and products are each at their lowest found, and apart, from runs that aren't among those timed here. Atoms count as bonded within 1.22 times the sum of their covalent radii plus 0.1 Å, and hollows of different stacking aren't told apart.", "search": "The learned potential PET-MAD began 18 scans and 40 guesses with the bonds half made, and refined the lowest, which it also tried at 24 other places. Another learned potential climbed from 32 copies of the lowest tops. DFT tried 2 of the lowest paths, and a lower one may exist. Moves between sites and conformers are taken to be faster than the step. One calculator jumped between all these structures, which is the likely cause of any warning on its trajectory's energy.", "known_errors": ["Against 15 barriers of small molecules on Ru, Rh, Ir and NiAl, derived from measurements (three are those of functionals that match molecular beams, one of them RPBE), the mean absolute error was 0.41 eV (46% of the mean size) in rev-vdW-DF2, 0.50 (55%) in r²SCAN+rVV10, 0.35 (39%) in optB88-vdW and 0.16 (18%) in RPBE. On average rev-vdW-DF2 put the 7 from the gas 0.56 eV (77%) too low, the 5 splittings on the surface 0.29 eV (31%) too low and the 3 recombinations 0.28 eV (22%) too high. In rev-vdW-DF2, 29 differences between them of over 0.2 eV (0.87 on average) were 58% off, and 86% had the right sign. So rev-vdW-DF2 missed our pass mark (0.2 eV and 25%, with differences under 50% off and 85% right in sign). RPBE met it. Trends between faces are barely tested. No measured case had a halogen, a precursor or a large ligand, or was on Mo or a silicide.", "In all 26 whole reactions that were checked against tabulated enthalpies (of metal halides, carbonyls and RuO₄), all four methods put the way from the gaseous precursor to the film too far uphill, by a mean 1.6 to 1.9 eV a molecule (47% to 57% of the mean size). Their spread doesn't show this error, and how it's shared among the steps is unknown.", "A random 162 steps were searched again on PET-MAD alone, about three times as hard and from another seed. In rev-vdW-DF2 its top was over 0.1 eV lower (about 14% of a typical barrier) in 24, and that much higher in 11. Only 10 of the lower ones were converged saddles that lead to the products, and those were at most 0.5 eV lower.", "As a test of the program alone, VASP made r²SCAN+rVV10 single points on the same structures for 1099 steps of smaller fragments without spin. Its barriers differed from our DFT code's by a mean 0.004 eV (0.6% of their mean size), and by at most 0.03."], "outcome": "The top is a saddle that was converged on DFT's forces, with a negative curvature along its mode. DFT relaxations from its two sides gave the structures before and after it. Those could stop at 0.05 eV/Å, so either may be a shelf and no true minimum.", "top_above_the_reactants_eV": {"rev-vdW-DF2": 1.16, "r²SCAN+rVV10": 1.29, "optB88-vdW": 1.19, "RPBE": 1.22, "range": "0.13 eV, 11% of their mean size (0.13 eV without RPBE)"}, "reaction_energy_eV": {"rev-vdW-DF2": 0.78, "r²SCAN+rVV10": 0.8, "optB88-vdW": 0.77, "RPBE": 0.75, "range": "0.05 eV, 6% of their mean size (0.03 eV without RPBE)", "signs": "agree"}, "rates": {"about": "By transition-state theory, at kT/h over the highest in free energy of the top and the two sides, with no tunnelling, diffusion or count of equivalent paths. Where two fragments meet, a constant is per site, and is to be multiplied by both coverages. The adsorbate's atoms vibrate harmonically on a rigid slab, with imaginary modes and those under 50 cm⁻¹ raised to that, which understates the entropy of what is loosely bound.", "°C": [200, 300, 400], "forward": {"rev-vdW-DF2_zero_point_change_to_the_top_eV": -0.01, "rev-vdW-DF2_prefactor_over_the_top_at_300_°C_per_s": "6.4e+11", "log10_rate_constant_per_s": {"rev-vdW-DF2": [-0.4, 1.7, 3.2], "r²SCAN+rVV10": [-1.8, 0.5, 2.2], "optB88-vdW": [-0.8, 1.4, 2.9], "RPBE": [-1.1, 1.1, 2.7], "range": [1.4, 1.2, 1.0], "range_without_RPBE": [1.4, 1.2, 1.0]}}, "backward": {"rev-vdW-DF2_zero_point_change_to_the_top_eV": 0.02, "rev-vdW-DF2_prefactor_over_the_top_at_300_°C_per_s": "8.0e+11", "log10_rate_constant_per_s": {"rev-vdW-DF2": [7.6, 8.4, 8.9], "r²SCAN+rVV10": [6.5, 7.4, 8.1], "optB88-vdW": [7.2, 8.0, 8.6], "RPBE": [6.7, 7.6, 8.2], "range": [1.1, 1.0, 0.8], "range_without_RPBE": [1.1, 1.0, 0.8]}}}, "in_rev-vdW-DF2": {"apart": {"Ta(CH3)NCl2*": "Ta to 1 N and 2 Ta; Cl to 1 Ta (×2); N to 2 Ta", "Ta(CH3)Cl2*": "Ta to 1 N and 3 Ta; C to 1 Ta; H to 1 Ta; Cl to 1 Ta", "N*": "N to 3 Ta"}, "along_the_path": {"before": {"eV_against_the_top_on_the_structures_mesh": -0.91, "parting_Ta1–N8_Å": 2.03, "bonded": "Ta to 2 N and 4 Ta; C to 1 Ta; H to 1 Ta; Cl to 1 Ta; N to 2 Ta"}, "top": {"eV_against_the_top_on_the_structures_mesh": 0.0, "parting_Ta1–N8_Å": 3.41, "bonded": "Ta to 2 N and 4 Ta; C to 1 Ta; H to 1 Ta; Cl to 1 Ta; N to 3 Ta"}, "after": {"eV_against_the_top_on_the_structures_mesh": 0.0, "parting_Ta1–N8_Å": 3.54, "bonded": "Ta to 2 N and 4 Ta; C to 1 Ta; H to 1 Ta; Cl to 1 Ta; N to 3 Ta"}}, "at_the_top": {"bonds_to_the_slab_Å": {"Ta1–N(s)": [2.05, 2.19], "Ta1–Ta(s)": [2.96, 2.99, 3.09, 3.57], "C2–Ta(s)": [2.43], "H5–Ta(s)": [2.07], "Cl7–Ta(s)": [2.71], "N8–Ta(s)": [1.97, 2.22, 2.28]}, "own_bonds_Å": {"Ta1–C2": 2.23, "C2–H3": 1.1, "C2–H4": 1.1, "C2–H5": 1.15, "Ta1–Cl6": 2.34, "Ta1–Cl7": 2.45}, "bader_charge_e": -1.2, "bader_charges_e": {"Ta1": 1.9, "C2": -0.56, "H3": 0.04, "H4": 0.05, "H5": -0.04, "Cl6": -0.58, "Cl7": -0.61, "N8": -1.4}, "work_function_eV": {"clean": 4.28, "with_it": 4.88}, "d_band_centre_of_the_bonded_atoms_when_clean_eV": 0.92, "largest_move_of_a_slab_atom_Å": 0.23, "wavenumbers_cm-1": "50 69 92 95 119 133 143 158 181 278 293 342 396 435 450 602 615 751 1239 1308 1445 2430 2933 2994", "structure_Å": "Ta1 0.00 0.00 1.16; C2 2.09 -0.42 1.82; H3 2.39 0.31 2.59; H4 1.92 -1.40 2.31; H5 3.05 -0.71 1.25; Cl6 -0.81 -0.73 3.23; Cl7 0.25 2.34 1.85; N8 -3.12 1.12 0.38; Ta(s) -1.77 0.37 -1.22; Ta(s) 0.26 -2.28 -0.90; Ta(s) 0.23 2.99 -0.79; N(s) 0.32 0.91 -0.81; Ta(s) 2.46 0.27 -0.48; N(s) -1.23 -1.26 0.13; Ta(s) -4.99 0.40 -0.73; Ta(s) -3.03 2.89 -0.47"}}, "doubts": ["Some of these results are doubtful; see the notes after them."], "notes_on_the_results": {"doubts": ["On a rigid slab the saddle has no imaginary mode, so its lowest one is left out of the rates."]}, "run_times": ["a search for a fragment's poses with the learned potential PET-MAD (104 atoms): 1,078 s on 16 vCPUs (Intel Xeon).", "a search for a step's saddles with the learned potential PET-MAD (104 atoms): 2,114 s on 16 vCPUs (Intel Xeon).", "rev-vdW-DF2 search for a saddle and its ends in our DFT code, with the learned potential PET-MAD choosing the steps, 2 runs (104 atoms): 797 to 1,877 s each on 16 vCPUs (AMD EPYC, Intel Xeon).", "rev-vdW-DF2 relaxation of a slab in our DFT code (96 atoms): 72 s on 16 vCPUs (AMD EPYC).", "rev-vdW-DF2 single point on a slab in our DFT code, with a search for lower electronic states, 3 runs (96 to 104 atoms): 51 to 1,057 s each on 16 vCPUs (Intel Xeon).", "r²SCAN+rVV10 single point on a slab in our DFT code, with a search for lower electronic states, 2 runs (96 to 104 atoms): 357 to 514 s each on 16 vCPUs (AMD EPYC, Intel Xeon).", "optB88-vdW single point on a slab in our DFT code, with a search for lower electronic states, 2 runs (96 to 104 atoms): 78 to 236 s each on 16 vCPUs (AMD EPYC, Intel Xeon).", "RPBE single point on a slab in our DFT code, with a search for lower electronic states, 2 runs (96 to 104 atoms): 153 to 300 s each on 16 vCPUs (Intel Xeon).", "searches for saddles and their ends with a learned potential, and not DFT (104 atoms): 31 s on one shared H100.", "rev-vdW-DF2 force constants of an adsorbate by finite differences in our DFT code, 2 runs (104 atoms): 1,001 to 1,236 s each on 16 vCPUs (AMD EPYC, Intel Xeon)."]}